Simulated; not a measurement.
{"formula": "RbUTaO6", "space_group": "Imma", "property": "band gap", "method": {"name": "HSE06, without phonons or spin–orbit coupling, but for the values that name the coupling", "program": "dft", "known_error": "In our three tests on gaps that end in an empty f level, HSE06 without spin–orbit coupling lay 0 to 1.1 eV above the measured optical gap."}, "notes": ["The change that spin–orbit coupling makes to the gap is from HSE06 made self-consistent with it.", "Coordinates of k are in the reciprocal axes of the conventional cell."], "structure": {"cell": {"a": 7.438, "b": 7.846, "c": 10.717}, "sites": [["Rb", "4e", 0, 0.25, 0.5989], ["U", "4a", 0, 0, 0], ["Ta", "4c", 0.25, 0.25, 0.25], ["O", "4e", 0, 0.25, 0.305], ["O", "4e", 0, 0.25, 0.9259], ["O", "16j", 0.197, 0.0694, 0.1246]], "relaxed_in": "r²SCAN", "starting_structure": "a calculated one from the Alexandria database"}, "values": {"band_gap_eV": 3.59, "gap_type": "direct", "valence_top_at": "zone-boundary point k = (0, 0, 1)", "conduction_bottom_at": "zone-boundary point k = (0, 0, 1)", "least_direct_gap_eV": 3.59, "band_gap_with_spin_orbit_eV": 3.18, "gap_type_with_spin_orbit": "indirect, but nearly direct", "least_direct_gap_with_spin_orbit_eV": 3.21}, "ground_state": {"method": "r²SCAN", "program": "dft", "energy_above_hull_meV_per_atom": 22, "band_gap_eV": 2.03, "band_gap_with_spin_orbit_eV": 1.71, "magnetic_order": "none"}, "run_times": {"this_property": ["HSE06 single point with band energies, 2 runs (18 atoms): 24 s (16 k-points, bands at 1 k-point) and 75 s (3×3×3 k-mesh, bands at 7 k-points) on 16 vCPUs (AMD EPYC).", "HSE06+SOC single point with band energies (18 atoms, 16 k-points, bands at 1 k-point): 2.5 min on 32 vCPUs (Intel Xeon).", "Together these used 1.8 vCPU-hours."]}}